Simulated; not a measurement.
{"formula": "Sr3Ga4Ge2", "space_group": "C2/m", "property": "optical response and colour of a metal", "method": {"name": "r²SCAN", "program": "dft", "known_error": "In our tests on 21 metals, its reflectance near 633 nm missed the measured one by 4 percentage points in the median, but by 19 to 28 in copper, TiN and AuAl₂, and in an earlier test by 38 in VN."}, "notes": ["The spectrum is that of independent particles, without local fields or spin–orbit coupling. The free electrons' damping isn't calculated, but taken as 0.1 eV. The transitions between bands are smeared by 0.1 eV, and their lifetimes, which would smooth peaks and dips, are left out.", "A reflectance is a flat surface's at normal incidence, and the colour is that of its mirror reflection in daylight. They and ε are means over polarisations. The film is free-standing and has that mean ε, and the sunlight is AM1.5G. The sphere is far smaller than the wavelength, and a value for a range is a mean over photon energy. The dip is the lowest clear local minimum from 390 to 750 nm, and its place is only rough.", "The lowest plasmon is taken as the first energy at which ε₁ rises through zero with an ε₂ under 2, or under 5 if that zero is sharp. The strongest peak of energy loss can lie far higher. Over 8 eV ε₁ often grazes zero, so the plasmon can be many eV wide, and another zero could have counted. Its energy hasn't been tested against measurement."], "structure": {"cell": {"a": 12.048, "b": 4.283, "c": 8.779, "beta": 95.4}, "sites": [["Sr", "2a", 0, 0, 0], ["Sr", "4i", 0.3313, 0, 0.3343], ["Ga", "4i", 0.0461, 0, 0.3818], ["Ga", "4i", 0.2682, 0, 0.9414], ["Ge", "4i", 0.3842, 0, 0.7202]], "relaxed_in": "r²SCAN", "starting_structure": "a calculated one from the Alexandria database"}, "values": {"unscreened_plasma_energy_of_free_electrons_eV": 2.91, "least_unscreened_plasma_energy_over_polarisations_eV": 2.62, "polarisation_of_plasmon_and_onset": "in the direction in which the crystal conducts best", "lowest_plasmon_eV": 12.42, "interband_onset_eV": null, "reflectance_percent": {"450 nm": 44, "550 nm": 46, "633 nm": 42, "650 nm": 40}, "permittivity_at_633_nm": {"ε1": 15, "ε2": 15}, "dip_in_reflectance": {"wavelength_nm": 430, "reflectance_percent": 43}, "interband_ε2": {"0.5 eV": 17, "0.75 eV": 14, "1 eV": 14, "1.25 eV": 10, "1.5 eV": 8.9, "2 eV": 16, "3 eV": 14, "5 eV": 6.5}, "colour_CIELAB": {"L*": 73, "a*": -4, "b*": 1, "C*": 4}, "sunlight_absorbed_by_an_opaque_piece_percent": 57, "daylight_through_a_10_nm_film_percent": 23, "width_of_hyperbolic_range_eV": 0.0, "absorption_of_a_small_sphere_in_water_um2_per_um3": {"400 to 700 nm": 12, "700 to 1350 nm": 7.4}, "mean_interband_ε2_from_800_to_2500_nm": 12}, "ground_state": {"method": "r²SCAN", "program": "dft", "energy_above_hull_meV_per_atom": 1, "magnetic_order": "none"}, "notes_on_the_results": {"notes": ["The free electrons' plasma energy is 2.91 eV (3.3 along b, 2.8 at 16° from c and 2.6 at 21° from a). The plasmon is given for light polarised in the direction in which the crystal conducts best. That polarisation's ε₁ first rises through zero at 0.72 eV, but with an ε₂ of 17 that is too damped to count as a plasmon. The lowest zero that is sharp, or has little loss, is the plasmon at 12.42 eV.", "Up to 8 eV, the mean ε₂ of the transitions between bands has a local peak of 20 at 2.3 eV. For light polarised in the direction in which the crystal conducts best, the ε₂ of the transitions between bands is already over 1 at 0.3 eV, the lowest energy that is looked at, so no onset is given. A clear window, in which it stays under 1 just above the plasmon, is looked for only where the plasmon lies under 5 eV.", "At 633 nm, by axis, ε is 6.7 + 5.8i at 39° from a, 18 + 21i at 34° from c and 20 + 17i along b. Depending on the polarisation, the reflectance runs from 28 to 50%, a contrast of 22 points.", "Between 0.5 and 5 eV, a small sphere of it in water absorbs with its most prominent peak at 1.24 eV, where its cross-section for each volume is 9.1 μm² per μm³ and ε is −0.10 + 6.6i for the polarisation that absorbs most. By 5 eV that cross-section has risen further, to 74. The sphere's plasmon needs ε₁ near −3.5 and a small ε₂.", "From 2.48 eV to 5.42 eV, ε₁ is negative for one polarisation and positive for another, and that is the widest of several such stretches. But to count as hyperbolic it has to be larger in size than ε₂ in both, and no such range is 0.05 eV wide. Within that stretch it comes nearest at 3.94 eV, where ε is −6.5 + 11i at 33° from c and 5.1 + 8.4i at 38° from a."]}, "run_times": {"this_property": ["r²SCAN single point with independent-particle optics (9 atoms, 288 k-points, 144-point k-mesh for the optics, 134 bands, k·p interpolation between the k-points): 2.0 min on 4 vCPUs (AMD EPYC)."]}}